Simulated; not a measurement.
{"material": "amorphous Si₉₅B₅ oxynitride with 95% N", "nominal_atomic_percent": {"B": 2.14, "N": 54.38, "O": 2.86, "Si": 40.62}, "how_its_cells_were_made": "The learned potential PET-MAD-S 1.6 cooled 6 melts of about 102 atoms (starting temperature 3700 to 4400 K) at 100 to 340 K/ps, with its pressure corrected to DFT's, to 45% of their starting temperature, and then to 300 K in a few ps. VASP, in r²SCAN+rVV10 without spin, then relaxed each glass's atoms and volume at 0 K. Springs kept the hot anions from pairing. So fast a quench leaves more disorder than a real glass has, and the composition may really crystallise or unmix.", "cell": "Number 1 of 6. One cell's values scatter about the glass's.", "atoms_in_the_cell": {"B": 2, "N": 56, "O": 3, "Si": 42}, "structure": {"method": "A learned potential's quench, last relaxed in r²SCAN+rVV10 by our DFT code.", "cubic_cell_side_angstrom": 10.329, "positions_angstrom": {"B": [[2.7, 6.15, 8.11], [4.75, 0.53, 8.9]], "N": [[7.95, 0.56, 9.72], [7.48, 5.23, 6.41], [8.25, 8.24, 9.21], [3.98, 0.72, 10.08], [2.5, 1.71, 1.64], [2.37, 0.19, 6.82], [6.28, 9.64, 3.8], [3.89, 9.96, 2.62], [7.24, 1.29, 1.9], [7.31, 6.53, 0.96], [6.14, 7.29, 7.69], [4.6, 3.34, 0.55], [7.48, 10.19, 6.99], [4.12, 8.68, 5.28], [2.52, 6.11, 4.96], [0.02, 9.97, 8.44], [9.94, 0.8, 5.97], [3.59, 7.05, 7.47], [2.59, 8.69, 0.62], [3.6, 3.53, 6.19], [6.08, 4.75, 2.54], [7.25, 3.93, 10.16], [5.14, 7.41, 2.73], [2.33, 3.01, 9.18], [8.59, 3.92, 2.24], [4.45, 1.2, 6.09], [5.36, 4.29, 7.98], [0.28, 7.3, 8.05], [2.2, 6.2, 9.47], [4.71, 9.58, 8.14], [9.98, 6.13, 5.52], [2.28, 1.46, 4.22], [7.43, 6.93, 4.03], [0.99, 9.72, 2.81], [5.0, 5.83, 5.26], [5.0, 2.02, 3.16], [10.23, 7.88, 0.41], [5.7, 9.28, 0.68], [1.8, 5.22, 7.43], [0.75, 8.73, 5.78], [1.14, 4.02, 1.16], [8.07, 2.69, 7.82], [9.85, 2.38, 9.84], [4.63, 7.11, 10.13], [0.9, 4.76, 3.42], [9.99, 4.67, 9.2], [0.4, 0.26, 0.67], [1.37, 2.6, 6.59], [8.45, 7.78, 6.48], [8.92, 9.32, 4.3], [3.54, 4.21, 3.19], [8.01, 8.93, 1.71], [7.75, 1.46, 4.31], [5.61, 1.76, 8.48], [9.19, 3.5, 5.33], [10.14, 2.09, 2.78]], "O": [[0.52, 7.41, 3.47], [6.37, 2.99, 5.83], [2.71, 6.23, 1.72]], "Si": [[8.28, 6.41, 5.47], [7.19, 10.26, 0.86], [7.32, 1.14, 8.19], [2.19, 4.82, 2.28], [3.69, 7.09, 5.73], [5.1, 2.67, 6.78], [4.76, 7.85, 8.52], [0.95, 1.01, 2.17], [2.71, 1.62, 5.8], [8.47, 7.76, 0.54], [0.96, 9.04, 1.19], [5.7, 3.48, 9.47], [2.98, 7.04, 0.35], [0.72, 5.82, 8.64], [5.78, 7.54, 1.06], [8.44, 2.17, 2.83], [8.4, 0.24, 5.41], [7.48, 8.44, 7.64], [4.75, 8.9, 3.63], [9.96, 8.43, 9.08], [7.66, 8.63, 3.41], [7.84, 3.56, 6.28], [0.81, 3.48, 9.93], [3.43, 1.25, 3.07], [3.97, 9.76, 0.9], [8.68, 3.49, 9.23], [4.88, 3.53, 2.32], [0.74, 10.11, 6.84], [10.13, 7.52, 6.47], [2.32, 3.64, 7.47], [0.87, 6.09, 4.39], [0.27, 8.91, 4.1], [5.97, 5.65, 7.05], [3.97, 9.96, 6.57], [9.75, 0.72, 9.72], [3.57, 4.71, 4.86], [6.37, 0.99, 3.4], [3.26, 2.23, 0.17], [7.38, 4.81, 1.37], [10.28, 3.78, 2.42], [5.93, 6.15, 3.63], [10.25, 2.43, 5.85]]}}, "density": {"method": "The volume that VASP's r²SCAN+rVV10 gave after the learned potential's quench.", "known_error": "It was 4% from the measured density (root mean square) in 45 oxide glasses and dense films.", "g_per_cm3": 3.06}, "thermal_conductivity": {"method": "Calculated by the harmonic theory of Allen and Feldman, in r²SCAN+rVV10 without spin, by our plane-wave PAW DFT code. That relaxed the cell's atoms again at its volume, to 0.003 eV/Å, and found its force constants by perturbation theory, at 500 eV and Γ. They were interpolated to 4×4×4 wavevectors, with the long-ranged forces of the Born charges. A mode's diffusivity sums its couplings to the others by the heat flux, and we gave that sum's delta function a Gaussian's standard deviation of 1.8 meV, which is four spacings of the lower half of the modes. The modes have Bose–Einstein statistics, and the structure is frozen at every temperature. Anharmonicity, the long free paths of sound waves, any electrons' heat and a film's interfaces are left out.", "known_error": "It usually reads low, and it failed its check on films. For about 55 bulk oxide glasses at room temperature, it gave a median 0.8 of the measured value, and 0.65 to 1.1 for eight in ten. About a quarter of those were measured as diffusivities, which we multiplied by our own heat capacities. For 19 oxide and nitride films the median was 0.8 too, but that range was 0.5 to 1.6, and it predicted the changes between one laboratory's films no better than assuming none. In–Zn and In–Ga–Zn oxides read 0.45 to 0.75, and no oxide of Hf or Zr could be checked. Other temperatures are nearly unchecked, and the cold values can be much lower still, as Si₃N₄'s was at 100 K.", "cautions": ["Some of these results are doubtful; see the notes after them."], "at_300_k_w_per_m_k": 1.51, "along_x_y_and_z_at_300_k_w_per_m_k": [1.54, 1.59, 1.39], "by_temperature_w_per_m_k": {"100 K": 0.523, "150 K": 0.869, "200 K": 1.14, "250 K": 1.35, "300 K": 1.51, "400 K": 1.72, "500 K": 1.84, "600 K": 1.92}, "notes_on_the_results": {"cautions": ["In this cell, halving or doubling the Gaussian changes the value at 100 K by 18%."]}}, "dielectric_response": {"method": "Perturbation theory in r²SCAN+rVV10 by our DFT code, on a shifted 2×2×2 mesh, with the ions' part from the harmonic modes at Γ. One soft mode can dominate that part in a cell.", "known_error": "These weren't themselves checked against measurements. In 356 oxide cells both constants were a median 2% above those of a method in VASP, whose static constant erred by about 25% against measured oxides. That one was 1.6 to 1.8 times too high for five of nine films with much La or Zr, and only 0.4 to 0.6 of the four highest measured constants, those of Nb₂O₅, SrTa₂O₆, LaLuO₃ and a bismuth borate.", "electronic_dielectric_constant": 4.15, "static_dielectric_constant": 8.61, "mean_born_charges_e": {"B": 2.07, "N": -2.46, "O": -2.04, "Si": 3.32}}, "notes_on_the_results": {"remarks": ["1 of the 6 melts showed Bragg peaks at first, and ended amorphous only when cooled again, faster."]}, "run_times": ["r²SCAN+rVV10 relaxation, perturbation theory with a field and Allen–Feldman sums in our DFT code (103 atoms): 398 s on 16 vCPUs (AMD EPYC)."]}